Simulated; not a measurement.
{"formula": "BaPaBr6", "space_group": "C2/m", "property": "Bader charges", "method": {"name": "r²SCAN+rVV10, with Bader's analysis of the density", "program": "our DFT code", "known_error": "In our tests on over 100 crystals, our DFT code's and VASP's mean charges of an element differed by 0.01 e in the median, and by about 0.3 e at most, in perchlorates, where our DFT code's match a calculation with all the electrons."}, "notes": ["A Bader charge is not an oxidation state: in a salt it's usually smaller, and in an alloy it also counts how the atoms share the space.", "Our own script averages the atoms' charges, and gives any maximum of the density on a bond between two like atoms of a non-metal or metalloid to those atoms.", "The values leave out spin–orbit coupling.", "The remaining notes are on the crystal's structure and ground state.", "Few compounds of Pa have been made, so a missing competing phase is likelier than usual.", "A partly filled 5f shell has several states in r²SCAN, and a calculation can end in one that is up to 0.1 eV per atom above the lowest, with another gap and another ranking of the magnetic orders.", "r²SCAN puts the filled 5f levels of protactinium too high and the empty ones too low, so the real gap may be much wider than r²SCAN's, as it was by 1.5 to 2 eV in our tests of three dioxides.", "With spin–orbit coupling a gap in r²SCAN+rVV10 is usually too narrow, so it needn't be nearer the real one than the gap without.", "r²SCAN+rVV10 can choose the wrong magnetic order, or give one to a crystal that really has none."], "caution": "The crystal's structure or ground state is in some doubt; see the notes after the results.", "values": {"mean_charges_e": {"Ba": 1.6, "Pa": 2.33, "Br": -0.66}, "mean_basin_volumes_Å3": {"Ba": 29.3, "Pa": 20.7, "Br": 41.9}}, "structure": {"cell": {"a": 7.718, "b": 11.376, "c": 7.223, "beta": 104.54}, "sites": [["Ba", "2a", 0, 0, 0], ["Pa", "2d", 0, 0.5, 0.5], ["Br", "4i", 0.225, 0, 0.6858], ["Br", "8j", 0.1868, 0.3292, 0.7541]], "relaxed_in": "r²SCAN+rVV10", "starting_structure": "a calculated one from the Alexandria database"}, "ground_state": {"method": "r²SCAN+rVV10", "program": "our DFT code", "energy_above_hull_meV_per_atom": 57, "magnetic_order": "ferromagnetic", "kind_of_order_is_decided_in_this_method": false}, "notes_on_the_results": {"notes": ["The remaining notes are on the crystal's structure and ground state.", "The ground state's moments on protactinium are the spins alone, without the orbital moments that spin–orbit coupling brings. The real moments on protactinium, and their order, may be quite different, or they may vanish.", "The magnetic order is undecided, since the lowest states are too close to rank with confidence.", "The gap depends on the order: in r²SCAN+rVV10 and on the same k-points, another state, with opposed spins and no net moment, has a gap that is 0.07 eV wider."]}, "run_times": {"this_property": ["Our DFT code, r²SCAN+rVV10 single point with Bader charges (8 atoms, 128 k-points, spin-polarised): 22 s on 16 vCPUs (AMD EPYC)."]}}